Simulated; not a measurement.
{"formula": "YTi2Nb", "space_group": "P4/mmm", "property": "Bader charges", "method": {"name": "r²SCAN, with Bader's analysis of the density", "program": "our DFT code", "known_error": "In our tests on over 100 crystals, our DFT code's and VASP's mean charges of an element differed by 0.01 e in the median, and by about 0.3 e at most, in perchlorates, where our DFT code's match a calculation with all the electrons."}, "notes": ["A Bader charge is not an oxidation state: in a salt it's usually smaller, and in an alloy it also counts how the atoms share the space.", "Our own script averages the atoms' charges, and gives any maximum of the density on a bond between two like atoms of a non-metal or metalloid to those atoms.", "Electrons between the atoms, as in an electride, count as an atom's unless the density has a maximum there.", "The remaining notes are on the crystal's structure and ground state.", "r²SCAN can give a metal moments that are too large, or that the real one lacks, and can choose the wrong order."], "values": {"mean_charges_e": {"Y": 1.03, "Ti": 0.07, "Nb": -1.17}, "mean_basin_volumes_Å3": {"Y": 20.0, "Ti": 19.2, "Nb": 26.2}}, "structure": {"cell": {"a": 3.449, "c": 7.107}, "sites": [["Y", "1a", 0, 0, 0], ["Ti", "2h", 0.5, 0.5, 0.3027], ["Nb", "1b", 0, 0, 0.5]], "relaxed_in": "r²SCAN", "starting_structure": "a calculated one from the Alexandria database"}, "ground_state": {"method": "r²SCAN", "program": "our DFT code", "energy_above_hull_meV_per_atom": 118, "magnetic_order": "antiferromagnetic"}, "run_times": {"this_property": ["Our DFT code, r²SCAN single point with Bader charges (8 atoms, 490 k-points, spin-polarised): 50 s on 4 vCPUs (Intel Xeon)."]}}